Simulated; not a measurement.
{"formula": "CaAl3GaO7", "space_group": "C2/c", "property": "random alloy", "of": {"alloy": "Ca(Al1-xGax)4O7", "x": 0.25}, "method": {"name": "r²SCAN on a special quasirandom cell of 120 atoms, at 0 K and without the entropy of mixing; the gap is HSE06's without spin–orbit coupling, self-consistent on one k-point, plus what a dense mesh adds in the end members, and with degenerate band edges averaged", "program": "The DFT code, and icet 4.0 for the arrangement", "known_error": "In our tests on crystals other than halides to which it gave 4 to 6 eV, HSE06 missed 14 measured band gaps by 0.4 eV on average, nearly always too narrow, and 28 edges of absorption by as much, either way; in 15 alloys, mostly of tetrahedral semiconductors, its bowing was 0.2 eV off on average."}, "notes": ["The distances are means over each shared site's 4 nearest atoms.", "Ga is spread evenly over 2 kinds of site, though real atoms may prefer one.", "The formation energy is relative to fcc Ca, α-Ga, fcc Al and O₂ molecules."], "structure": {"cell": {"a": 12.917, "b": 8.935, "c": 5.491, "beta": 106.02}, "sites": [["Ca", "4e", 0, 0.1972, 0.25], [{"Al": 0.75, "Ga": 0.25}, "8f", 0.1206, 0.4396, 0.7447], [{"Al": 0.75, "Ga": 0.25}, "8f", 0.1625, 0.0859, 0.8064], ["O", "4e", 0, 0.467, 0.25], ["O", "8f", 0.115, 0.0567, 0.0757], ["O", "8f", 0.1174, 0.2538, 0.6455], ["O", "8f", 0.1929, 0.4423, 0.0807]], "relaxed_in": "r²SCAN", "starting_structure": "one between the relaxed CaAl4O7 and CaGa4O7, both begun in the structure of CaAl4O7, which is a measured one from the Crystallography Open Database"}, "values": {"band_gap_eV": 5.41, "band_gap_with_spin_orbit_eV": 5.41, "gap_type": "direct", "valence_top_at": "Γ", "conduction_bottom_at": "Γ", "bowing_at_this_x_eV": 0.42, "end_members_gaps_in_this_structure_eV": {"CaAl4O7": 5.83, "CaGa4O7": 4.48}, "mixing_energy_meV_per_atom": 2.6, "interaction_parameter_eV_per_shared_site": 0.042, "formation_energy_eV_per_atom": -3.061, "density_g_per_cm3": 3.3, "volume_Å3_per_atom": 12.69, "volume_above_vegards_law_percent": 0.0, "mean_nearest_neighbour_distances_Å": {"Al–O": 1.77, "Ga–O": 1.84}}, "ground_state": {"method": "r²SCAN", "program": "dft", "energy_above_hull_meV_per_atom": 5}, "notes_on_the_results": {"notes": ["The structure is the supercell's average, in CaAl4O7's symmetry, and the atoms lie up to 0.10 Å from its sites. A learned potential took the relaxation's first steps, and DFT finished it."]}, "run_times": {"this_property": ["r²SCAN single point (24 atoms, 36 k-points, spin-polarised): 15 s on 4 vCPUs (AMD EPYC).", "r²SCAN single point (24 atoms, 135 k-points): 9 s on 16 vCPUs (AMD EPYC).", "r²SCAN relaxation (24 atoms, 36 k-points, 6 steps): 7 s on 16 vCPUs (AMD EPYC).", "r²SCAN single point with band energies (24 atoms, 36 k-points, bands at 78 k-points): 8 s on 16 vCPUs (AMD EPYC).", "r²SCAN single point with band energies (24 atoms, 36 k-points, bands at 5 k-points): 8 s on 4 vCPUs (AMD EPYC).", "The learned potential PET-MAD, first guess at the structure, which DFT may not use (24 atoms): 16 s on 4 vCPUs (AMD EPYC).", "r²SCAN single point, 3 runs (24 atoms): from 14 s (40 k-points) to 23 s (32 k-points, spin-polarised) on 4 vCPUs (AMD EPYC), summing to 56 s.", "r²SCAN single point, 2 runs (24 atoms): 7 s (36 k-points, spin-polarised) and 12 s (135 k-points) on 16 vCPUs (AMD EPYC).", "r²SCAN relaxation, 3 runs: from 9 s (24 atoms, 24 k-points, 6 steps) to 53 s (120 atoms, 2×2×2 k-mesh, 5 steps) on 16 vCPUs (AMD EPYC), summing to 72 s.", "r²SCAN single point with band energies, 2 runs: 14 s (24 atoms, 32 k-points, bands at 78 k-points) and 15 s (120 atoms, 1 k-point, bands at 1 k-point) on 16 vCPUs (AMD EPYC).", "r²SCAN single point with band energies, 3 runs (24 atoms): from 7 s (5 k-points, bands at 2 k-points) to 17 s (32 k-points, bands at 5 k-points) on 4 vCPUs (AMD EPYC), summing to 33 s.", "The learned potential PET-MAD, relaxations of the shaken end members, with the choice of their supercell (120 atoms): 77 s on 4 vCPUs (AMD EPYC).", "HSE06 single point with band energies, 4 runs (24 atoms, bands at 2 k-points): from 22 s (5 k-points) to 31 s (24 k-points) on 16 vCPUs (AMD EPYC), summing to 1.8 min.", "icet and the learned potential PET-MAD, search for a special quasirandom structure, and its relaxation to start DFT from (120 atoms): 70 s on 4 vCPUs (AMD EPYC).", "r²SCAN+SOC single point with band energies, 2 runs (24 atoms, 5 k-points, bands at 2 k-points): 17 to 20 s each on 4 vCPUs (AMD EPYC).", "HSE06 single point with unfolded bands (120 atoms, 1 k-point, bands at 1 k-point): 13 min on 16 vCPUs (AMD EPYC).", "Together these used 4.9 vCPU-hours.", "Its runs, timed or not, include those on its pure end members."]}}